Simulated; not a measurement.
{"formula": "Ba2SrNpS6", "space_group": "P2_1/c", "property": "Bader charges", "method": {"name": "r²SCAN+rVV10, with Bader's analysis of the density", "program": "our DFT code", "known_error": "In our tests on over 100 crystals, our DFT code's and VASP's mean charges of an element differed by 0.01 e in the median, and by about 0.3 e at most, in perchlorates, where our DFT code's match a calculation with all the electrons."}, "notes": ["A Bader charge is not an oxidation state: in a salt it's usually smaller, and in an alloy it also counts how the atoms share the space.", "Our own script averages the atoms' charges, and gives any maximum of the density on a bond between two like atoms of a non-metal or metalloid to those atoms.", "The values leave out spin–orbit coupling.", "The remaining notes are on the crystal's structure and ground state.", "A partly filled 5f shell has several states in r²SCAN, and a calculation can end in one that is up to 0.1 eV per atom above the lowest, with another gap and another ranking of the magnetic orders.", "The ground state's moments on neptunium are the spins alone, without the orbital moments that spin–orbit coupling brings. The real moments on neptunium, and their order, may be quite different, or they may vanish.", "r²SCAN puts the filled 5f levels of neptunium too high and the empty ones too low, so the real gap may be much wider than r²SCAN's.", "r²SCAN+rVV10 can choose the wrong magnetic order, or give one to a crystal that really has none."], "values": {"mean_charges_e": {"Ba": 1.52, "Sr": 1.51, "Np": 2.04, "S": -1.1}, "mean_basin_volumes_Å3": {"Ba": 27.6, "Sr": 18.1, "Np": 17.0, "S": 32.2}}, "structure": {"cell": {"a": 7.173, "b": 7.62, "c": 12.626, "beta": 124.69}, "sites": [["Ba", "4e", 0.2708, 0.0723, 0.7491], ["Sr", "2a", 0, 0, 0], ["Np", "2d", 0.5, 0, 0.5], ["S", "4e", 0.1685, 0.029, 0.2674], ["S", "4e", 0.258, 0.6793, 0.0472], ["S", "4e", 0.3797, 0.2168, 0.0541]], "relaxed_in": "r²SCAN+rVV10", "starting_structure": "a calculated one from the Alexandria database"}, "ground_state": {"method": "r²SCAN+rVV10", "program": "our DFT code", "energy_above_hull_meV_per_atom": 98, "magnetic_order": "antiferromagnetic"}, "run_times": {"this_property": ["Our DFT code, r²SCAN+rVV10 single point with Bader charges (40 atoms, 36 k-points, spin-polarised): 2.5 min on 16 vCPUs (Intel Xeon)."]}}